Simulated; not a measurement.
{"material": "amorphous SiO₂/largely crystalline HfO₂ with an oxide layer of V, at 10.9×10¹⁴ cations/cm²", "family": "thinner and thicker dipole layers between amorphous silica and largely crystalline hafnia", "design": {"dopant": "V", "codopant": null, "share": 50, "cations": 12}, "added_cations_1e14_per_cm2": {"V": 10.88}, "method": "Learned potentials made this structure. NEP89 quenched the two films, and PET-MAD relaxed them, and then, with every mass set to 25 u, melted the middle of the stack at 5000 K, held it at 3200 K for 4.5 ps, cooled it to 1400 K in 9 ps and then to 100 K, and relaxed it. r²SCAN at 500 eV (PAW, Γ point, dipole correction) then relaxed it for up to 12 steps, towards 0.12 eV/Å. Atoms tagged 0 stayed where the potentials put them, and those tagged 2 moved as one body. The undoped stacks' and crystalline oxides' values were calculated beforehand in the DFT code, with the same PAW files. A threshold shift is the vacuum step of a blank, which is the same stack with a layer of HfO₂, less this stack's. Each film's order is measured by the strongest Bragg peak of its outermost 12 cations, which is 1 in a perfect crystal. With only that many atoms, even a glass has a sizeable peak by chance. They are mostly atoms that are held during the melt, so either film can be less ordered nearer the layer. A cell counts only if a chain of bonds to oxygen joins the silica to the hafnia. By our own rule, a bond is within 1.25 times the sum of two covalent radii, or 3.1 Å for Ag, Cd, Hg, Tl, Pb, Bi and Po. This test wasn't applied to the blank's cells, or to those of the check against measurements. The blank's layer has as many cations as this one. What HSE06 adds to the blank is taken from a blank with eight.", "check_against_measurements": "At this dose the method failed its check. With La, Al and Y, mean shifts from the blank were 0.37 V off, where predicting no shift gives 0.29, though the three came out in the measured order. From the stack with no layer, which wasn't the check's zero, they were 0.20 V off. The measured values were interpolated or scaled from other doses, and the other elements and quantities are unchecked at this one. No measured shift was compared for V.", "limits": "There is no silicon channel, gate metal or fixed charge, and the layer was put at the interface by hand. The potentials have no explicit long-range electrostatics. PET-MAD's energies favour large dipoles more than r²SCAN's do, so it probably exaggerates differences between layers. The slab's free faces can set its gap. The melt's height is fixed by an assumed volume for each oxide, which the added thickness mostly repeats.", "zero_of_the_shifts": "The blank only adds HfO₂ to HfO₂, which should shift nothing, yet its vacuum step lies 0.41 ± 0.05 V from that of the stack with no layer, for an unknown cause. So the zero of these shifts is unsure by about that much, and those from the blank were mostly more negative than the measured ones.", "threshold_shift_of_all_cells_V": {"mean": -0.652, "standard_error": 0.079, "cells": 111, "mean_from_the_stack_with_no_layer": -0.259}, "r2SCAN": {"vacuum_step_hafnia_less_silica_eV": -1.455, "slab_gap_eV": 2.437, "highest_filled_state_shares": {"O": 0.95, "Si": 0.0, "Hf": 0.04, "V": 0.01}, "lowest_empty_state_shares": {"O": 0.26, "Si": 0.0, "Hf": 0.01, "V": 0.73}, "threshold_shift_V": -0.003, "largest_force_left_eV_per_angstrom": 0.118, "dopants": {"V": {"effective_coordination_number": 3.73, "oxygen_bond_angstrom": 1.724, "share_of_its_oxygens_on_Si": 0.05, "share_of_its_oxygens_on_Hf": 0.39}}, "strongest_Bragg_peak_of_the_outermost": {"Hf": 1.0, "Si": 0.47}, "fewest_bonds_to_cut_to_part_the_films": 3, "Si_O_Si_bridges": 47, "oxygens_on_one_Si": 2, "O_O_bonds": 0}, "structure_from_the_learned_potentials": {"cell_angstrom": [10.5, 10.5, 32.0], "elements": "O O O O O O O O O Si O O Si Si O Si Si Si O O O O O O O Si O O O O O Si O O O O O O O O O O Si Si Si O Si O O O Si O O O Si Si O O Si Si Si O Si O Si Si O O Si O Si Si O Hf O O O O O O O Hf Hf O O O Hf Hf O Hf O O O Hf Hf O Hf O O O Hf O O O O O O Hf O O O O Hf O O Hf O Hf Hf O O O O Hf O Hf O O O O O Hf O Hf Hf O Hf Hf O Hf O Hf O O V O O O O O V O O O V V O O O V O V O O V O O O O O O O O O O O V O O O V V O V V O", "tags": "100100010010101110101101110110001101111000110010000000101110111110110000222121121221112121122211111112121211212221111122122112111222221221222122111111111111111111111111111111111111111111", "positions_angstrom": [[2.43, 2.522, 10.46], [7.977, 2.748, 7.071], [0.426, 9.484, 7.654], [3.079, 9.375, 12.767], [2.584, 2.646, 5.944], [4.185, 0.449, 6.405], [9.515, 9.741, 5.467], [1.52, 5.787, 10.005], [2.039, 4.202, 7.97], [7.746, 1.691, 8.267], [0.334, 9.426, 12.347], [6.371, 1.012, 7.81], [2.622, 1.11, 9.695], [0.568, 9.525, 6.027], [5.595, 4.651, 13.002], [5.279, 5.012, 9.831], [1.543, 5.863, 11.617], [9.56, 9.828, 8.441], [6.388, 10.345, 10.649], [1.297, 8.131, 5.53], [8.617, 6.121, 10.307], [4.159, 0.653, 9.793], [8.597, 4.931, 5.83], [8.682, 8.21, 11.956], [7.559, 2.069, 9.845], [3.294, 3.363, 11.54], [0.085, 3.268, 6.442], [7.686, 6.096, 12.728], [5.771, 6.169, 10.847], [8.351, 9.051, 7.686], [9.152, 0.88, 8.271], [5.559, 10.349, 7.063], [4.019, 2.604, 12.79], [0.001, 6.161, 12.129], [2.138, 6.81, 7.706], [1.832, 0.093, 10.696], [9.738, 9.386, 9.948], [6.56, 2.164, 12.229], [2.258, 4.482, 12.12], [9.245, 4.48, 8.414], [2.243, 1.184, 8.096], [7.773, 6.522, 7.781], [8.942, 6.625, 11.807], [3.841, 8.069, 12.139], [9.147, 3.828, 6.905], [1.614, 5.299, 5.647], [5.558, 3.019, 13.199], [8.038, 7.598, 5.444], [1.598, 0.23, 5.694], [6.657, 4.666, 9.041], [1.607, 3.85, 6.452], [4.051, 5.562, 8.964], [10.165, 6.702, 6.81], [6.602, 9.758, 5.923], [7.248, 1.148, 11.164], [1.216, 6.734, 6.37], [1.506, 0.918, 13.369], [7.005, 0.568, 14.299], [5.063, 9.815, 9.86], [2.69, 1.112, 6.527], [6.084, 6.066, 12.421], [2.628, 7.005, 12.02], [9.45, 9.552, 11.524], [4.416, 8.59, 10.707], [1.748, 10.221, 12.299], [8.066, 5.465, 8.961], [4.606, 3.808, 10.657], [8.607, 0.43, 11.761], [8.619, 6.443, 6.408], [5.19, 9.317, 8.295], [2.451, 5.576, 8.718], [8.099, 9.102, 6.074], [5.468, 3.936, 24.739], [3.998, 7.437, 26.126], [2.702, 2.19, 26.501], [6.85, 5.748, 22.858], [5.145, 9.187, 26.551], [9.227, 3.84, 19.918], [6.806, 3.849, 21.035], [7.998, 3.938, 24.549], [4.294, 3.961, 20.861], [6.584, 5.687, 25.029], [1.334, 2.19, 25.026], [1.61, 2.169, 22.878], [0.905, 8.949, 19.774], [9.412, 9.31, 22.818], [1.335, 9.189, 25.024], [0.425, 5.75, 21.151], [10.396, 2.187, 26.553], [3.067, 0.43, 22.468], [2.319, 6.725, 20.65], [2.703, 9.192, 26.498], [2.702, 5.693, 26.5], [3.998, 0.437, 26.129], [8.151, 3.88, 22.456], [6.88, 2.119, 22.913], [2.899, 3.914, 22.433], [7.362, 7.772, 20.75], [4.105, 5.612, 22.765], [0.631, 5.947, 19.072], [5.652, 9.254, 21.231], [2.748, 7.439, 24.541], [9.304, 5.524, 22.32], [5.143, 5.686, 26.551], [1.568, 5.776, 22.887], [7.952, 5.69, 26.505], [9.426, 2.322, 22.273], [5.543, 2.172, 21.194], [0.218, 3.939, 24.739], [4.17, 9.177, 22.753], [0.219, 7.439, 24.738], [10.396, 9.188, 26.551], [9.249, 7.438, 26.131], [2.548, 2.488, 19.311], [9.55, 10.486, 15.024], [5.559, 5.541, 21.28], [5.893, 2.87, 14.787], [6.069, 7.231, 15.658], [3.997, 3.936, 26.129], [7.998, 0.438, 24.547], [6.9, 9.196, 22.87], [7.954, 2.19, 26.506], [8.0, 7.437, 24.547], [0.525, 2.036, 20.954], [1.336, 3.928, 21.065], [6.585, 2.189, 25.031], [1.64, 9.047, 22.675], [4.132, 2.239, 22.683], [4.752, 7.424, 21.058], [2.748, 0.439, 24.543], [5.47, 0.439, 24.739], [9.251, 0.437, 26.13], [0.219, 0.438, 24.735], [1.333, 5.69, 25.025], [3.157, 7.417, 22.46], [5.145, 2.187, 26.556], [6.586, 9.188, 25.029], [8.334, 0.471, 22.412], [5.472, 7.437, 24.738], [9.248, 3.938, 26.133], [7.954, 9.191, 26.504], [8.444, 7.566, 22.467], [2.745, 3.939, 24.545], [10.395, 5.689, 26.554], [2.556, 7.618, 16.394], [1.758, 8.798, 15.714], [4.08, 7.311, 15.602], [9.861, 2.462, 14.018], [3.31, 2.474, 17.051], [9.49, 6.471, 15.972], [7.302, 10.396, 18.707], [8.132, 1.638, 18.899], [6.364, 5.881, 19.358], [0.885, 1.833, 16.116], [0.403, 9.387, 21.206], [2.33, 6.406, 18.911], [1.504, 6.242, 16.813], [7.02, 0.485, 20.865], [6.555, 7.612, 17.483], [7.802, 10.18, 15.311], [9.783, 0.29, 20.883], [0.21, 1.266, 14.583], [8.408, 9.223, 18.842], [0.171, 2.051, 18.762], [3.906, 3.178, 18.508], [7.72, 3.321, 17.106], [2.971, 7.85, 18.133], [4.481, 0.416, 21.001], [5.21, 2.286, 19.082], [5.132, 7.338, 12.987], [7.282, 8.555, 14.908], [1.714, 0.453, 21.017], [2.074, 0.172, 17.866], [10.005, 4.177, 17.253], [6.771, 5.421, 15.477], [3.289, 5.08, 18.673], [1.738, 1.679, 17.669], [10.154, 7.615, 21.321], [8.796, 6.433, 18.491], [5.168, 4.162, 17.209], [6.419, 3.866, 16.181], [10.17, 5.849, 17.262], [7.19, 0.109, 16.936], [7.36, 7.157, 18.963], [9.113, 2.957, 18.509], [5.886, 9.56, 19.136]]}, "structure_after_r2SCAN": {"cell_angstrom": [10.5, 10.5, 32.0], "elements": "O O O O O O O O O Si O O Si Si O Si Si Si O O O O O O O Si O O O O O Si O O O O O O O O O O Si Si Si O Si O O O Si O O O Si Si O O Si Si Si O Si O Si Si O O Si O Si Si O Hf O O O O O O O Hf Hf O O O Hf Hf O Hf O O O Hf Hf O Hf O O O Hf O O O O O O Hf O O O O Hf O O Hf O Hf Hf O O O O Hf O Hf O O O O O Hf O Hf Hf O Hf Hf O Hf O Hf O O V O O O O O V O O O V V O O O V O V O O V O O O O O O O O O O O V O O O V V O V V O", "tags": "100100010010101110101101110110001101111000110010000000101110111110110000222121121221112121122211111112121211212221111122122112111222221221222122111111111111111111111111111111111111111111", "positions_angstrom": [[2.408, 2.493, 10.464], [7.977, 2.748, 7.071], [0.426, 9.484, 7.654], [3.036, 9.388, 12.753], [2.584, 2.646, 5.944], [4.185, 0.449, 6.405], [9.515, 9.741, 5.467], [1.537, 5.783, 10.017], [2.039, 4.202, 7.97], [7.746, 1.691, 8.267], [0.317, 9.359, 12.317], [6.371, 1.012, 7.81], [2.607, 1.088, 9.688], [0.568, 9.525, 6.027], [5.532, 4.62, 12.928], [5.275, 5.002, 9.823], [1.559, 5.842, 11.626], [9.56, 9.828, 8.441], [6.404, 10.355, 10.619], [1.297, 8.131, 5.53], [8.626, 6.114, 10.305], [4.145, 0.638, 9.812], [8.597, 4.931, 5.83], [8.65, 8.17, 11.967], [7.577, 2.08, 9.836], [3.298, 3.332, 11.518], [0.085, 3.268, 6.442], [7.684, 6.025, 12.704], [5.734, 6.165, 10.855], [8.351, 9.051, 7.686], [9.152, 0.88, 8.271], [5.559, 10.349, 7.063], [4.038, 2.542, 12.743], [0.016, 6.141, 12.133], [2.138, 6.81, 7.706], [1.8, 0.053, 10.652], [9.708, 9.341, 9.938], [6.629, 2.207, 12.189], [2.283, 4.463, 12.12], [9.245, 4.48, 8.414], [2.243, 1.184, 8.096], [7.773, 6.522, 7.781], [8.948, 6.587, 11.815], [3.824, 8.084, 12.146], [9.147, 3.828, 6.905], [1.614, 5.299, 5.647], [5.566, 2.992, 13.138], [8.038, 7.598, 5.444], [1.598, 0.23, 5.694], [6.657, 4.666, 9.041], [1.607, 3.85, 6.452], [4.051, 5.562, 8.964], [10.165, 6.702, 6.81], [6.602, 9.758, 5.923], [7.271, 1.147, 11.14], [1.216, 6.734, 6.37], [1.362, 0.959, 13.238], [6.336, 0.343, 13.956], [5.07, 9.816, 9.86], [2.69, 1.112, 6.527], [6.088, 6.028, 12.415], [2.653, 6.982, 12.032], [9.424, 9.502, 11.512], [4.448, 8.595, 10.74], [1.694, 10.21, 12.258], [8.066, 5.465, 8.961], [4.596, 3.775, 10.613], [8.613, 0.402, 11.742], [8.619, 6.443, 6.408], [5.19, 9.317, 8.295], [2.451, 5.576, 8.718], [8.099, 9.102, 6.074], [5.107, 3.924, 24.367], [3.637, 7.425, 25.754], [2.341, 2.178, 26.129], [6.495, 5.761, 22.459], [4.784, 9.174, 26.18], [8.967, 3.942, 19.772], [6.442, 3.828, 20.675], [7.636, 3.926, 24.177], [3.936, 3.96, 20.452], [6.223, 5.674, 24.658], [0.973, 2.178, 24.654], [1.259, 2.147, 22.517], [0.387, 8.972, 19.359], [9.057, 9.305, 22.439], [0.974, 9.176, 24.652], [0.054, 5.716, 20.799], [10.035, 2.174, 26.181], [2.699, 0.4, 22.1], [1.937, 6.759, 20.323], [2.342, 9.179, 26.127], [2.34, 5.681, 26.128], [3.637, 0.424, 25.757], [7.808, 3.882, 22.074], [6.514, 2.098, 22.539], [2.556, 3.917, 22.072], [7.055, 7.853, 20.339], [3.774, 5.599, 22.379], [0.282, 5.972, 18.736], [5.286, 9.246, 20.84], [2.387, 7.426, 24.17], [8.953, 5.532, 22.019], [4.782, 5.674, 26.18], [1.227, 5.752, 22.527], [7.591, 5.677, 26.134], [9.062, 2.298, 21.993], [5.185, 2.162, 20.849], [-0.143, 3.927, 24.368], [3.829, 9.156, 22.368], [-0.142, 7.427, 24.367], [10.035, 9.176, 26.18], [8.888, 7.426, 25.76], [2.247, 2.5, 19.066], [9.077, 10.823, 14.629], [5.217, 5.532, 20.885], [5.934, 2.893, 14.727], [5.668, 7.442, 15.372], [3.636, 3.924, 25.758], [7.637, 0.426, 24.175], [6.534, 9.203, 22.481], [7.593, 2.178, 26.135], [7.638, 7.425, 24.176], [0.15, 2.033, 20.678], [1.003, 3.914, 20.734], [6.224, 2.176, 24.66], [1.293, 9.03, 22.314], [3.765, 2.24, 22.313], [4.417, 7.411, 20.647], [2.387, 0.427, 24.171], [5.109, 0.426, 24.368], [8.89, 0.425, 25.758], [-0.142, 0.426, 24.364], [0.972, 5.678, 24.654], [2.81, 7.401, 22.1], [4.784, 2.175, 26.184], [6.225, 9.176, 24.657], [7.961, 0.458, 22.052], [5.111, 7.425, 24.367], [8.887, 3.926, 25.761], [7.592, 9.179, 26.133], [8.092, 7.552, 22.096], [2.384, 3.926, 24.173], [10.034, 5.676, 26.182], [2.172, 7.857, 16.166], [1.314, 9.044, 15.571], [3.682, 7.668, 15.314], [9.845, 2.736, 13.692], [2.926, 2.606, 16.793], [9.337, 6.148, 15.358], [6.898, 10.534, 18.387], [7.842, 1.786, 18.612], [6.228, 5.855, 19.04], [0.553, 1.821, 15.884], [0.011, 9.388, 20.836], [1.952, 6.467, 18.578], [1.186, 6.412, 16.504], [6.672, 0.499, 20.462], [6.002, 7.677, 17.29], [7.389, 10.339, 15.033], [9.396, 0.304, 20.527], [-0.051, 1.413, 14.296], [7.942, 9.289, 18.41], [-0.138, 2.105, 18.519], [3.579, 3.231, 18.274], [7.487, 3.735, 17.07], [2.623, 7.962, 17.897], [4.115, 0.411, 20.65], [4.899, 2.289, 18.734], [5.145, 7.335, 13.023], [7.187, 8.613, 14.958], [1.316, 0.414, 20.671], [1.828, 0.254, 17.663], [9.868, 4.166, 17.044], [6.36, 5.632, 15.283], [2.942, 5.152, 18.351], [1.422, 1.744, 17.442], [9.825, 7.589, 21.003], [8.498, 6.605, 17.857], [4.852, 4.212, 16.968], [6.185, 4.063, 16.043], [9.872, 5.847, 16.816], [6.819, 0.406, 16.605], [7.068, 7.212, 18.562], [8.827, 3.101, 18.298], [5.459, 9.75, 18.73]]}, "notes_on_the_results": {"note": "This is one small cell. Its step scatters from cell to cell by 0.6 to 1.2 V, depending on the layer, so only the mean of many is a prediction. A state's shares are as the DFT code divides it among the atoms, and another division would give other shares. In 27 of the 111 cells in the mean, cutting 3 bonds or fewer would part the two films. The other 84 have a mean shift of −0.61 ± 0.08 V."}, "run_times": ["melt and quench of 2 cells with the learned potential PET-MAD, 64 runs (186 atoms): 2,496 to 8,073 s each on 4 vCPUs (AMD EPYC, Intel Xeon).", "r²SCAN relaxation, 127 runs (186 atoms): 136 to 1,476 s each on 16 vCPUs (AMD EPYC, Intel Xeon).", "HSE06 single point, 4 runs (186 atoms): 783 to 1,793 s each on 16 vCPUs (AMD EPYC, Intel Xeon)."]}